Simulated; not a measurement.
{"formula": "RuSiP3O11", "space_group": "R-3c", "property": "vacancy", "of": {"defect": "O vacancy", "site": ["O", "36f", 0.0884, 0.2241, 0.8727], "charge": 0}, "method": {"name": "r²SCAN supercell, relaxed in a fixed cell", "program": "dft", "known_error": "In 25 pure metals the vacancy's energy was 0.3 eV from the measured one on average and up to 1.1 eV off, and O's in twelve oxides 0.8 eV and up to 1.9; no alloy or metallic compound was checked, and of magnetic compounds only two oxides, whose O vacancies were 0.3 and 0.9 eV too high."}, "notes": ["It is in an antiferromagnetic supercell of 192 atoms that repeats every 14.0 Å.", "In the compound the chemical potential of O is at most its element's, and wherever it is lower, the vacancy costs less by as much.", "Only the neutral defect was calculated, though in a crystal with a gap a charged one may cost less.", "An element's sites are numbered in the order in which the structure lists them.", "The remaining notes are on the crystal's structure and ground state.", "r²SCAN can choose the wrong magnetic order, or give one to a crystal that really has none."], "caution": "The crystal's structure or ground state is in some doubt; see the notes after the results.", "structure": {"cell": {"a": 8.275, "c": 39.4}, "sites": [["Ru", "12c", 0, 0, 0.1588], ["Si", "12c", 0, 0, 0.04], ["P", "36f", 0.0012, 0.2956, 0.2865], ["O", "6b", 0, 0, 0], ["O", "18e", 0.2104, 0, 0.25], ["O", "36f", 0.0484, 0.2048, 0.5532], ["O", "36f", 0.0884, 0.2241, 0.8727], ["O", "36f", 0.096, 0.2315, 0.1891]], "relaxed_in": "r²SCAN", "starting_structure": "a calculated one from the Materials Project"}, "values": {"formation_energy_with_its_atom_put_in_its_element_eV": 3.63, "the_same_with_no_atom_moved_eV": 4.69, "element_as": "O₂ molecules", "change_of_net_moment_muB": 0.0}, "ground_state": {"method": "r²SCAN", "program": "dft", "energy_above_hull_meV_per_atom": 19, "magnetic_order": "antiferromagnetic", "kind_of_order_is_decided_in_this_method": false}, "notes_on_the_results": {"notes": ["Of the sites that DFT relaxed, the cheapest is O4.", "Relaxing moves the nearest atom, P, by 0.38 Å inwards. The distances that shorten by 0.4 Å or more, to under 3.6 Å, are 1 P–Ru from 3.30 to 2.37 Å, 1 O–Ru from 3.79 to 3.24 Å, 1 O–Ru from 4.08 to 3.33 Å, 1 O–P from 3.38 to 2.88 Å, 1 O–P from 3.64 to 3.15 Å, 1 O–P from 4.11 to 3.39 Å and 3 more, which may include new bonds.", "The crystal's gap in r²SCAN is 0.73 eV, and the vacancy leaves 1.0 empty states in it, about 0.3 eV above the valence band. Its filled levels lie in the valence band or near it, so any electrons that it frees lie that low, which doesn't rule out a deep donor.", "A learned potential (PET-OMat) gave DFT its first guesses, and found no other low minimum by pushing the atoms around this vacancy. From the undistorted crystal, DFT reached the same energy. Also relaxed: O5, 0.03 eV higher (its largest move is O's 0.81 Å and its shortest new contact is P–Ru at 2.33 Å); O2, 0.88 eV higher (its largest move is O's 0.46 Å and its shortest new contact is P–P at 2.32 Å); O1, 1.23 eV higher (its largest move is Si's 0.39 Å and its shortest new contact is Si–Si at 2.37 Å). A further site was relaxed only with that potential, which puts O3 higher, though it can misrank them.", "The remaining notes are on the crystal's structure and ground state.", "The magnetic order is undecided, since the lowest states are too close to rank with confidence.", "Without a U, the gap in r²SCAN of a compound with moments on an open d shell can be several times too narrow.", "The ground state leaves out spin–orbit coupling, which is strong on Ru, and can change or remove the moments, and with them the order and any gap."]}, "run_times": {"this_property": ["Choice of a supercell: 1 s on 16 vCPUs (Intel Xeon).", "The learned potential PET-OMat, relaxations of a supercell with a vacancy (191 atoms, 5 defect positions): 3.5 min on 16 vCPUs (Intel Xeon).", "r²SCAN relaxation in a fixed cell, 9 runs (5 k-points, spin-polarised): from 2.6 min (191 atoms, 6 steps) to 10 min (191 atoms, 8 steps) on 16 vCPUs, summing to 38 min.", "r²SCAN single point, 8 runs (spin-polarised): from 25 s (64 atoms, 15 k-points) to 7.4 min (191 atoms, 3×3×3 k-mesh) on 16 vCPUs, summing to 25 min.", "Together these used 18 vCPU-hours.", "Its runs, timed or not, include those on the perfect crystal, but not any shared ones behind its element's energy."]}}